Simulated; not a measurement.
{"formula": "K2TcOCl5", "space_group": "Pnma", "property": "electric field gradients and quadrupole couplings", "method": {"name": "r²SCAN+rVV10", "program": "dft", "known_error": "In our tests on 74 crystals, 83 quadrupole couplings of various elements lay typically 10% from the measured ones, and within 25% four times in five, though small ones can be far off."}, "notes": ["The gradients are for atoms at rest. Vzz is the tensor's principal value of largest size. A coupling is the size of eQVzz/h, for the isotope's tabulated quadrupole moment Q (Stone, IAEA, INDC(NDS)-0833, 2021). A site's number counts its element's sites in the structure's order."], "caution": "The crystal's structure or ground state is in some doubt; see the notes after the results.", "values": {"sites": {"K": {"Vzz_1e21_V_per_m2": 0.75, "asymmetry": 0.58, "isotope": "39K", "quadrupole_coupling_size_MHz": 1.1, "highest_NQR_line_MHz": 0.579}, "Tc": {"Vzz_1e21_V_per_m2": 23.0, "asymmetry": 0.0, "isotope": "99Tc", "quadrupole_coupling_size_MHz": 71.9, "highest_NQR_line_MHz": 12.0}, "O": {"Vzz_1e21_V_per_m2": -6.26, "asymmetry": 0.01, "isotope": "17O", "quadrupole_coupling_size_MHz": 3.88, "highest_NQR_line_MHz": 1.16}, "Cl1": {"Vzz_1e21_V_per_m2": 7.05, "asymmetry": 0.31, "Vzz_axis": "towards a neighbouring Tc", "isotope": "35Cl", "quadrupole_coupling_size_MHz": 13.9, "highest_NQR_line_MHz": 7.08}, "Cl2": {"Vzz_1e21_V_per_m2": 16.7, "asymmetry": 0.18, "Vzz_axis": "towards a neighbouring Tc", "isotope": "35Cl", "quadrupole_coupling_size_MHz": 33.1, "highest_NQR_line_MHz": 16.6}, "Cl3": {"Vzz_1e21_V_per_m2": 16.0, "asymmetry": 0.28, "Vzz_axis": "towards a neighbouring Tc", "isotope": "35Cl", "quadrupole_coupling_size_MHz": 31.5, "highest_NQR_line_MHz": 16.0}, "Cl4": {"Vzz_1e21_V_per_m2": 15.7, "asymmetry": 0.26, "Vzz_axis": "along b (towards a neighbouring Tc)", "isotope": "35Cl", "quadrupole_coupling_size_MHz": 31.1, "highest_NQR_line_MHz": 15.7}}}, "structure": {"cell": {"a": 12.925, "b": 9.872, "c": 6.673}, "sites": [["K", "8d", 0.1434, 0.0007, 0.166], ["Tc", "4c", 0.408, 0.25, 0.1629], ["O", "4c", 0.0062, 0.25, 0.4913], ["Cl", "4c", 0.2501, 0.25, 0.3958], ["Cl", "4c", 0.2764, 0.25, 0.9148], ["Cl", "4c", 0.5, 0.25, 0.4717], ["Cl", "8d", 0.1058, 0.5099, 0.6841]], "relaxed_in": "r²SCAN+rVV10", "starting_structure": "a calculated one from the Materials Project"}, "ground_state": {"method": "r²SCAN+rVV10", "program": "dft", "energy_above_hull_meV_per_atom": 50, "magnetic_order": "none"}, "notes_on_the_results": {"notes": ["By Löwdin's projections, Cl2's p orbital along the axis of Vzz holds 1.63 electrons, and the two across it 1.93 each on average; Cl3's p orbital along the axis of Vzz holds 1.64 electrons, and the two across it 1.93 each on average; Cl4's p orbital along the axis of Vzz holds 1.64 electrons, and the two across it 1.93 each on average. These counts move charge from anions to cations, so they compare only between sites with like neighbours, and to about 0.03 electron. In our tests such counts followed large changes of a gradient, but not always those of about 10%.", "The remaining notes are on the crystal's structure and ground state.", "At its size, the gap in r²SCAN+rVV10 is typically 20 to 40% too narrow, by our tests, and can be under half the real one."]}, "run_times": {"this_property": ["r²SCAN+rVV10 single point with electric field gradients (36 atoms, 48 k-points): 22 s on 16 vCPUs (AMD EPYC).", "r²SCAN+rVV10 single point (36 atoms, 48 k-points): 42 s on 16 vCPUs (AMD EPYC).", "Together these used 17 vCPU-minutes."]}}